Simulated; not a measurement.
{"formula": "CaAg", "space_group": "Pm-3m", "property": "relaxed structure and formation energy", "method": {"name": "r²SCAN", "program": "dft", "known_error": "On alloys and other crystals with few anions or none in our tests, it missed measured formation enthalpies by 0.05 eV per atom and volumes by 1.5% on average. Its competing phases and elements may have used any of our builds. Put on one zero, their energies agreed within 0.13 meV per atom in nine of ten, but about one magnetic run in fifty ended in another state."}, "notes": ["A learned potential took the relaxation's first steps, and DFT finished it. No distortion of lower symmetry was looked for, except any that an order of spins or orbitals brings, so the crystal may be unstable against one.", "The hull is built from a list of measured and predicted phases of these elements, in the same method. Most of those were relaxed by a learned potential and then loosely by DFT, which in a few left the potential's cell as it was.", "In our tests the cohesive energies of 22 transition metals missed by 0.4 eV per atom on average, and a compound carries its elements' errors in proportion.", "The states at the Fermi level are averaged over about 0.1 eV.", "The formation energy is relative to fcc Ca and fcc Ag."], "caution": "Some of these results are doubtful; see the notes after them.", "values": {"formation_energy_eV_per_atom": -0.277, "energy_above_hull_meV_per_atom": 30, "cohesive_energy_eV_per_atom": 2.75, "band_gap_eV": 0.0, "states_at_fermi_level_per_eV_per_atom": 0.78, "unenhanced_sommerfeld_coefficient_mJ_per_K2_per_mol_of_atoms": 1.83, "density_g_per_cm3": 4.91, "volume_Å3_per_atom": 25.04, "magnetic_order": "none", "dimensions_of_bonding": 3, "is_polar": false, "nearest_neighbours_Å": {"Ca–Ag": 3.19}, "neighbours": {"Ca": "8 Ag at 3.19 Å and 6 Ca at 3.69 Å", "Ag": "8 Ca at 3.19 Å and 6 Ag at 3.69 Å"}, "lowest_mixture_of_other_formulas": [{"formula": "Ca5Ag4", "space_group": "P2_1/c", "share_of_atoms": 0.75, "formation_energy_eV_per_atom": -0.273, "structure_is_by_analogy": true}, {"formula": "CaAg2", "space_group": "Imma", "share_of_atoms": 0.25, "formation_energy_eV_per_atom": -0.28, "structure_is_from": "the Materials Project"}], "energy_above_that_mixture_meV_per_atom": -2}, "measured": ["Measured on CaAg (Cmcm): formation enthalpy -56 kJ/mol, or -0.29 eV per atom (by solution calorimetry).", "Measured on CaAg (Cmcm): formation enthalpy -56 kJ/mol (by solution calorimetry).", "Measured on CaAg (alpha-TlI type, Cmcm): formation enthalpy -56 kJ/mol, or -0.2902 eV/atom (solution calorimetry).", "Measured on CaAg (Cmcm): volume 27.05 Å³/atom (diffraction).", "Measured on CaAg (Cmcm): volume 27.22 Å³/atom (diffraction)."], "structure": {"cell": {"a": 3.686}, "sites": [["Ca", "1a", 0, 0, 0], ["Ag", "1b", 0.5, 0.5, 0.5]], "relaxed_in": "r²SCAN", "before_relaxation": {"source": "a calculated one from the Alexandria database", "space_group": "Pm-3m", "cell": {"a": 3.72}, "sites": [["Ca", "1a", 0, 0, 0], ["Ag", "1b", 0.5, 0.5, 0.5]]}}, "notes_on_the_results": {"notes": ["The crystal lies 30 meV per atom above another structure of this formula, one built by analogy with a form of SrAg, in space group Pnma. That structure has a formation energy of −0.308 eV per atom and 26.7 Å³ per atom, and is listed with 16 atoms in its primitive cell. On its own mesh of k-points, that structure's gap is zero in r²SCAN.", "Another structure of this formula, a measured one (COD 1509163) in space group Cmcm, lies 29 meV per atom below the crystal.", "The relaxed crystal is itself among the listed phases, one built by analogy with a form of YbAg.", "No lower state came from starting with parallel or opposed spins. The first, coarse run had moments, which died in the relaxation."]}, "run_times": {"relaxation_and_ground_state": ["r²SCAN single point, 8 runs: from 4 s (2 atoms, 256 k-points, spin-polarised) to 11 s (4 atoms, 512 k-points, spin-polarised, light settings) on 4 vCPUs, summing to 53 s.", "r²SCAN relaxation, 3 runs (2 atoms, 4 steps): from 9 s to 15 s (both of those: 2,048 k-points, spin-polarised) on 4 vCPUs, summing to 35 s.", "r²SCAN single point with band energies (2 atoms, 864 k-points, bands at 176 k-points): 10 s on 4 vCPUs (Intel Xeon Platinum 8175M).", "Together these used 6.5 vCPU-minutes."]}}